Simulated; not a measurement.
{"material": "amorphous SiO₂/largely crystalline HfO₂ with an oxide layer of 50% Ce and 50% Nb", "family": "dipole layers between amorphous silica and largely crystalline hafnia", "design": {"dopant": "Nb", "codopant": "Ce", "share": 50}, "added_cations_1e14_per_cm2": {"Ce": 3.63, "Nb": 3.63}, "method": "Learned potentials made this structure. NEP89 quenched the two films, and PET-MAD relaxed them, and then, with every mass set to 25 u, melted the middle of the stack at 5000 K, held it at 3200 K for 4.5 ps, cooled it to 1400 K in 9 ps and then to 100 K, and relaxed it. r²SCAN at 500 eV (PAW, Γ point, dipole correction) then relaxed it for up to 12 steps, towards 0.12 eV/Å. Atoms tagged 0 stayed where the potentials put them, and those tagged 2 moved as one body. The undoped stacks' and crystalline oxides' values were calculated beforehand in the DFT code, with the same PAW files. A threshold shift is the vacuum step of a blank, which is the same stack with a layer of HfO₂, less this stack's.", "check_against_measurements": "This method missed its check: for six elements, differences between mean shifts were 0.32 V off, where 0.25 was allowed and predicting no change gives 0.44. That supports a large change's direction, and not its size. The other quantities are unchecked. No measured shift was compared for Ce. No measured shift was compared for Nb.", "limits": "There is no silicon channel, gate metal or fixed charge, and the layer was put at the interface by hand. The potentials have no explicit long-range electrostatics. PET-MAD's energies favour large dipoles more than r²SCAN's do, so it probably exaggerates differences between layers. The slab's free faces can set its gap. The melt's height is fixed by an assumed volume for each oxide, which the added thickness mostly repeats.", "note": "This is one small glass. Its step scatters from glass to glass by 0.6 to 1.2 V, depending on the layer, so only the mean of many is a prediction. A state's shares are as the DFT code divides it among the atoms, and another division would give other shares.", "zero_of_the_shifts": "The blank only adds HfO₂ to HfO₂, which should shift nothing, yet its vacuum step lies 0.26 ± 0.05 V from that of the stack with no layer, for an unknown cause. So the zero of these shifts is unsure by about that much, and those from the blank were mostly more negative than the measured ones.", "threshold_shift_of_all_cells_V": {"mean": -0.477, "standard_error": 0.052, "cells": 123, "mean_from_the_stack_with_no_layer": -0.204}, "r2SCAN": {"vacuum_step_hafnia_less_silica_eV": -0.649, "slab_gap_eV": 1.224, "highest_filled_state_shares": {"O": 0.95, "Si": 0.0, "Hf": 0.05, "Ce": 0.0, "Nb": 0.0}, "lowest_empty_state_shares": {"O": 0.03, "Si": 0.0, "Hf": 0.0, "Ce": 0.96, "Nb": 0.0}, "threshold_shift_V": -0.769, "largest_force_left_eV_per_angstrom": 0.138, "dopants": {"Ce": {"effective_coordination_number": 4.75, "oxygen_bond_angstrom": 2.196, "share_of_its_oxygens_on_Si": 0.68, "share_of_its_oxygens_on_Hf": 0.26}, "Nb": {"effective_coordination_number": 5.01, "oxygen_bond_angstrom": 1.952, "share_of_its_oxygens_on_Si": 0.21, "share_of_its_oxygens_on_Hf": 0.74}}, "Si_O_Si_bridges": 38, "oxygens_on_one_Si": 19, "O_O_bonds": 0}, "structure_from_the_learned_potentials": {"cell_angstrom": [10.5, 10.5, 30.0], "elements": "O O O O O O Si O O O O O Si Si O O Si O O Si O O Si Si O O O Si O Si Si O O O O O Si O O O Si O O Si Si Si O Si Si Si Si Si O O Si Si O O O O O Si O O Si O O O O O O O Hf O Hf Hf O Hf Hf Hf O Hf O O O O O O O Hf Hf O Hf Hf O O O O Hf O O O Hf O O O O Hf O O O O O Hf O O O Hf Hf Hf O Hf O O O Hf Hf O O O O O O O O O O Hf Hf O O O Hf O O O O Ce O O Ce O O Nb O O Ce O O O Nb O O O Nb Nb Ce O O O", "tags": "11011101000011110100001111110101011001101010001011111001111110011000000121112121222212212121211121221121211211122111211112222122112212222121112211111111111111111111111111", "positions_angstrom": [[0.305, 4.459, 11.232], [4.087, 5.304, 17.921], [5.738, 10.232, 6.41], [3.158, 7.323, 16.289], [2.581, 9.877, 12.978], [4.504, 1.88, 10.471], [6.43, 6.566, 7.638], [8.742, 8.514, 11.642], [1.25, 0.537, 7.523], [0.655, 1.933, 5.402], [3.642, 8.702, 6.848], [6.142, 5.999, 9.16], [4.092, 9.005, 12.394], [2.785, 7.065, 10.242], [10.072, 1.342, 9.215], [5.958, 2.532, 13.299], [0.728, 7.141, 8.039], [2.288, 2.129, 9.431], [9.621, 7.134, 5.492], [8.644, 1.46, 8.377], [10.139, 5.967, 7.796], [3.02, 0.403, 5.73], [5.017, 9.531, 15.056], [1.354, 2.461, 15.413], [8.271, 0.568, 11.854], [2.817, 3.038, 15.738], [5.114, 9.998, 11.7], [2.185, 10.059, 14.688], [0.461, 9.756, 5.297], [9.344, 3.167, 14.186], [0.999, 1.764, 8.559], [3.276, 7.861, 11.588], [2.16, 6.698, 7.386], [1.282, 7.415, 9.592], [8.281, 4.875, 10.423], [4.944, 6.432, 6.924], [1.363, 0.512, 5.906], [7.616, 2.183, 9.428], [1.326, 0.876, 14.975], [7.773, 0.113, 8.151], [3.476, 0.98, 9.658], [8.379, 9.39, 5.98], [8.941, 4.348, 15.252], [7.14, 9.61, 7.038], [4.124, 10.233, 6.787], [3.674, 7.267, 7.559], [2.845, 5.49, 10.547], [10.28, 2.947, 6.387], [9.278, 9.89, 12.274], [8.02, 7.283, 12.39], [1.726, 0.189, 11.766], [6.757, 5.449, 10.54], [6.366, 10.393, 14.668], [0.056, 8.493, 7.443], [9.87, 8.713, 5.991], [5.431, 4.047, 12.849], [1.777, 1.727, 12.116], [0.271, 10.07, 11.699], [5.726, 6.528, 16.461], [7.542, 7.684, 13.853], [8.489, 1.874, 14.704], [9.252, 5.818, 6.44], [8.962, 2.128, 6.925], [6.207, 5.168, 13.672], [9.302, 4.72, 11.683], [9.746, 4.379, 5.796], [3.961, 7.389, 9.154], [6.796, 8.162, 7.701], [7.65, 5.815, 6.845], [4.055, 0.388, 8.281], [0.745, 3.134, 7.703], [2.598, 10.338, 10.432], [5.206, 6.71, 23.173], [5.059, 6.911, 21.035], [1.772, 0.158, 19.099], [8.707, 0.664, 18.479], [5.206, 2.826, 24.646], [6.903, 2.674, 20.27], [3.456, 4.122, 24.276], [10.463, 8.078, 20.558], [1.706, 2.827, 24.648], [6.957, 9.374, 24.274], [10.456, 0.344, 22.888], [6.956, 2.873, 22.692], [9.461, 9.894, 16.967], [5.208, 8.079, 24.644], [5.206, 0.019, 24.698], [5.022, 1.479, 16.681], [3.454, 2.872, 22.691], [3.356, 7.967, 20.575], [3.456, 9.373, 24.274], [8.362, 5.865, 17.477], [6.954, 4.123, 24.276], [8.759, 7.884, 17.866], [6.012, 3.765, 16.034], [1.629, 9.327, 17.707], [3.456, 0.345, 22.884], [5.258, 1.771, 21.146], [8.704, 6.709, 23.174], [10.46, 8.123, 22.687], [7.062, 4.626, 20.225], [0.428, 4.369, 19.608], [10.456, 9.37, 24.275], [1.747, 1.789, 20.919], [3.457, 5.595, 22.887], [6.848, 0.615, 19.291], [5.243, 2.945, 18.966], [1.706, 6.709, 23.172], [0.075, 7.318, 18.694], [1.65, 6.841, 21.044], [3.274, 4.623, 20.527], [8.706, 8.078, 24.645], [8.706, 0.02, 24.703], [6.953, 6.533, 20.46], [4.459, 8.833, 19.02], [1.724, 9.356, 20.558], [10.457, 2.87, 22.694], [4.296, 3.406, 17.128], [10.406, 2.65, 20.501], [3.643, 2.66, 20.364], [9.113, 6.072, 12.575], [5.207, 1.46, 23.173], [3.457, 8.122, 22.689], [1.706, 5.268, 24.699], [5.206, 5.269, 24.7], [6.5, 2.02, 15.276], [1.706, 1.459, 23.176], [8.707, 2.828, 24.649], [6.991, 7.608, 18.85], [8.602, 2.753, 18.777], [8.702, 5.269, 24.702], [6.955, 5.595, 22.886], [3.612, 0.852, 19.079], [6.96, 8.124, 22.688], [1.706, 8.077, 24.643], [6.958, 0.347, 22.886], [1.707, 0.018, 24.701], [5.279, 0.134, 18.163], [10.455, 4.123, 24.278], [2.642, 3.27, 18.512], [7.632, 8.362, 16.198], [8.849, 6.9, 21.043], [8.708, 1.46, 23.177], [10.454, 5.595, 22.888], [9.348, 9.819, 13.909], [1.475, 8.727, 15.145], [2.792, 7.034, 18.848], [9.815, 4.371, 17.444], [10.078, 7.351, 16.196], [5.904, 4.231, 11.256], [2.275, 3.747, 11.556], [6.791, 6.771, 11.468], [0.117, 1.227, 19.054], [4.459, 7.275, 17.541], [3.833, 4.083, 12.945], [0.491, 3.141, 14.158], [7.324, 5.978, 15.252], [3.681, 10.439, 15.142], [1.318, 5.563, 17.26], [8.687, 1.757, 21.061], [1.251, 7.616, 16.856], [8.829, 3.498, 12.674], [0.333, 2.662, 16.668], [5.189, 9.121, 16.641], [8.283, 9.905, 15.466], [2.252, 5.106, 19.048], [6.518, 1.424, 11.147], [7.471, 0.765, 16.769], [4.657, 8.485, 13.85], [9.217, 9.358, 19.495]]}, "structure_after_r2SCAN": {"cell_angstrom": [10.5, 10.5, 30.0], "elements": "O O O O O O Si O O O O O Si Si O O Si O O Si O O Si Si O O O Si O Si Si O O O O O Si O O O Si O O Si Si Si O Si Si Si Si Si O O Si Si O O O O O Si O O Si O O O O O O O Hf O Hf Hf O Hf Hf Hf O Hf O O O O O O O Hf Hf O Hf Hf O O O O Hf O O O Hf O O O O Hf O O O O O Hf O O O Hf Hf Hf O Hf O O O Hf Hf O O O O O O O O O O Hf Hf O O O Hf O O O O Ce O O Ce O O Nb O O Ce O O O Nb O O O Nb Nb Ce O O O", "tags": "11011101000011110100001111110101011001101010001011111001111110011000000121112121222212212121211121221121211211122111211112222122112212222121112211111111111111111111111111", "positions_angstrom": [[0.364, 4.086, 10.84], [4.178, 5.5, 17.888], [5.738, 10.232, 6.41], [3.337, 7.531, 16.29], [2.728, 9.984, 12.997], [4.531, 1.946, 10.444], [6.43, 6.566, 7.638], [8.744, 8.686, 11.589], [1.25, 0.537, 7.523], [0.655, 1.933, 5.402], [3.642, 8.702, 6.848], [6.142, 5.999, 9.16], [4.203, 9.112, 12.422], [2.802, 7.161, 10.279], [10.069, 1.339, 9.209], [6.088, 2.674, 13.331], [0.728, 7.141, 8.039], [2.306, 2.117, 9.405], [9.621, 7.134, 5.492], [8.644, 1.46, 8.377], [10.139, 5.967, 7.796], [3.02, 0.403, 5.73], [5.199, 9.732, 15.066], [1.491, 2.647, 15.404], [8.423, 0.753, 11.811], [2.946, 3.222, 15.763], [5.222, 10.105, 11.704], [2.367, 10.256, 14.697], [0.461, 9.756, 5.297], [9.484, 3.359, 14.157], [0.999, 1.764, 8.559], [3.383, 7.988, 11.588], [2.16, 6.698, 7.386], [1.303, 7.466, 9.587], [8.303, 4.721, 10.265], [4.944, 6.432, 6.924], [1.363, 0.512, 5.906], [7.594, 2.166, 9.421], [1.489, 1.065, 14.955], [7.773, 0.113, 8.151], [3.518, 1.009, 9.65], [8.379, 9.39, 5.98], [9.045, 4.495, 15.253], [7.14, 9.61, 7.038], [4.124, 10.233, 6.787], [3.674, 7.267, 7.559], [2.836, 5.616, 10.689], [10.28, 2.947, 6.387], [9.353, 10.016, 12.244], [8.398, 7.233, 12.197], [1.814, 0.234, 11.786], [6.851, 5.42, 10.491], [6.536, 10.601, 14.677], [0.056, 8.493, 7.443], [9.87, 8.713, 5.991], [5.467, 4.152, 12.871], [1.828, 1.763, 12.135], [0.38, 10.071, 11.722], [5.968, 6.729, 16.659], [8.113, 7.343, 13.756], [8.641, 2.038, 14.65], [9.252, 5.818, 6.44], [8.962, 2.128, 6.925], [6.101, 5.34, 13.703], [9.493, 4.674, 11.389], [9.746, 4.379, 5.796], [3.961, 7.389, 9.154], [6.796, 8.162, 7.701], [7.65, 5.815, 6.845], [4.055, 0.388, 8.281], [0.745, 3.134, 7.703], [2.678, 10.368, 10.455], [5.39, 7.024, 23.21], [5.242, 7.205, 21.064], [1.949, 0.436, 19.088], [8.88, 0.917, 18.541], [5.389, 3.14, 24.683], [7.075, 2.971, 20.274], [3.64, 4.436, 24.313], [10.626, 8.372, 20.588], [1.89, 3.141, 24.686], [7.141, 9.687, 24.311], [10.64, 0.657, 22.925], [7.14, 3.186, 22.729], [9.655, 10.132, 17.028], [5.392, 8.392, 24.681], [5.39, 0.332, 24.735], [5.184, 1.67, 16.724], [3.638, 3.185, 22.728], [3.513, 8.225, 20.613], [3.64, 9.687, 24.311], [8.568, 6.103, 17.437], [7.138, 4.436, 24.313], [8.941, 8.116, 17.826], [6.154, 3.951, 16.046], [1.848, 9.595, 17.709], [3.64, 0.658, 22.921], [5.449, 2.075, 21.178], [8.888, 7.022, 23.211], [10.643, 8.437, 22.725], [7.25, 4.928, 20.245], [0.586, 4.611, 19.609], [10.64, 9.684, 24.312], [1.933, 2.073, 20.972], [3.641, 5.909, 22.924], [6.999, 0.877, 19.298], [5.399, 3.245, 18.992], [1.889, 7.022, 23.209], [0.241, 7.622, 18.703], [1.816, 7.139, 21.084], [3.43, 4.896, 20.536], [8.89, 8.391, 24.682], [8.889, 0.333, 24.74], [7.142, 6.831, 20.507], [4.634, 9.055, 19.04], [1.902, 9.634, 20.538], [10.641, 3.184, 22.731], [4.434, 3.594, 17.16], [10.605, 2.922, 20.557], [3.818, 2.93, 20.412], [9.639, 6.21, 11.918], [5.391, 1.773, 23.21], [3.641, 8.436, 22.726], [1.89, 5.582, 24.736], [5.389, 5.582, 24.738], [6.646, 2.205, 15.31], [1.89, 1.772, 23.213], [8.891, 3.142, 24.686], [7.23, 7.888, 18.884], [8.736, 3.016, 18.768], [8.886, 5.582, 24.739], [7.138, 5.908, 22.923], [3.81, 1.094, 19.135], [7.143, 8.437, 22.725], [1.889, 8.391, 24.68], [7.142, 0.66, 22.923], [1.891, 0.332, 24.738], [5.436, 0.327, 18.214], [10.639, 4.436, 24.315], [2.784, 3.463, 18.542], [7.858, 8.599, 16.059], [9.037, 7.186, 21.085], [8.892, 1.774, 23.214], [10.638, 5.909, 22.925], [9.405, 9.929, 13.875], [1.665, 8.931, 15.162], [2.973, 7.261, 18.878], [9.967, 4.564, 17.448], [10.285, 7.605, 16.198], [5.947, 4.286, 11.273], [2.399, 3.723, 11.435], [7.073, 6.718, 11.417], [0.287, 1.506, 19.107], [4.6, 7.499, 17.572], [3.872, 4.03, 12.919], [0.63, 3.331, 14.149], [7.378, 6.066, 15.259], [3.869, 10.653, 15.109], [1.447, 5.794, 17.288], [8.862, 2.057, 21.079], [1.431, 7.857, 16.883], [8.972, 3.773, 12.668], [0.457, 2.824, 16.653], [5.362, 9.321, 16.644], [8.514, 10.203, 15.508], [2.412, 5.325, 19.041], [6.563, 1.5, 11.2], [7.681, 1.039, 16.787], [4.848, 8.651, 13.873], [9.39, 9.646, 19.55]]}, "run_times": ["melt and quench of 2 cells with the learned potential PET-MAD, 64 runs (170 atoms): 2,594 to 6,460 s each on 4 vCPUs (AMD EPYC, Intel Xeon).", "r²SCAN relaxation, 128 runs (170 atoms): 470 to 13,228 s each on 16 vCPUs (AMD EPYC, Intel Xeon).", "HSE06 single point, 4 runs (170 atoms): 803 to 1,091 s each on 16 vCPUs (AMD EPYC)."]}